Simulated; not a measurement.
{"property": "XPS core-level shifts at a defect", "host": "rutile SnO₂", "formula": "SnO2", "space_group": "P4_2/mnm", "defect": "Nb on a site of Sn next to a vacancy of Sn", "symbol": "Nb_Sn–v_Sn(-3)", "charge": -3, "series": ["Core-level shifts of Nb in rutile SnO₂", "Core-level shifts of the host's atoms around a guest on a site of Sn next to a vacancy of Sn in rutile SnO₂"], "method": "Every value is calculated by DFT, and not measured, in the plane-wave PAW program VASP 6.6.1. The cell has 120 sites, on a lattice from r²SCAN in our DFT code, with one mean-value k-point, a cutoff of 410 eV and the PAW files Nb_sv, O and Sn_d. The start is the lowest state of this charge in an earlier search of many sites, shapes and spins, in r²SCAN and HSE06. Its relaxation is in the meta-GGA r²SCAN, as a closed shell. That state's bonds, charges and core levels are used to choose at most three atoms, within 5.5 Å of the defect. On that structure, r²SCAN, the screened hybrid HSE06 and the GGA PBEsol give each one's binding energy as the difference of two total energies (ΔSCF), without and with a whole core hole. Its electron leaves the cell, the valence electrons relax, and the atoms and the other core electrons are held. The hole has no spin, and there is no spin–orbit coupling. Such an energy holds a constant of the PAW file, so only its shift is given, from a reference in the same supercell. Our own code aligns each cell with the perfect one by its far atoms' core levels, and takes out the potential of a charged defect's images, as Kumagai and Oba's point charges (Phys. Rev. B 89, 195205) in the crystal's calculated static permittivity. Bader charges are from critic2, with the smooth valence density summed in the whole density's basins, so they can differ from all-electron ones. The warm-ups start from neutral atoms' density, which in a charged cell draws a harmless warning from VASP's mixer (BRMIX).", "definitions": "A positive shift is to a higher binding energy. It's that between two peaks of one sample, with one Fermi level, in the limit of few defects. A defect that moves the Fermi level also moves all the peaks together, which isn't counted. A charged defect's own potential is counted, with no screening by free carriers or by a nearby defect of the other sign. The initial-state part is from the Kohn–Sham core level in the ground state, and the screening part is the rest, which is negative where the electrons screen the hole better than at the reference. The final state is the one that an SCF with a closed shell reached, and there are no satellites, widths or intensities. Few atoms lie beside a dilute defect, so a shift doesn't show that its peak could be seen. A small v is a vacancy.", "lab_check": "This method missed its lab check, whose mark was a mean miss of 25%. On 36 shifts of a host's atom with one or two known bonds changed, r²SCAN's mean miss was 0.63 eV, or 56% of the measured shifts' mean size (59% in HSE06 and 52% in PBEsol). Of the 34 that were measured at 0.3 eV or more, it gave 33 the right sign and 1 almost no shift, but it gave the smaller shift of Si–H in silicon the wrong sign. All are lines of O, C, Si, Ge or As, so no metal's line was checked, and none was measured at a lone defect in a bulk crystal. They are of the same bond at a surface, at an interface or in a film, where its strain, screening and charge differ. Our shift was too large in 13 of the 14 where our defect was charged (mostly O–H), and too small in 15 of the 22 where it was neutral. On 6 shifts between two forms of a guest, mostly in heavily doped or implanted samples, r²SCAN's mean miss was 2.55 eV (89%), with every sign right. Most of that miss is from two shifts in SiO₂ between forms of opposite charge, which it made about 2.5 times too large.", "known_error": "In our tests in r²SCAN, a cell about twice as large moved 35 shifts at 16 charged defects by a mean 0.02 eV (1.5% of their mean size) and at most 0.08, and 12 shifts at 6 neutral ones by a mean 0.04 eV (6%) and at most 0.15, at a deep defect in silicon. A cutoff of 600 eV with harder PAW files for the light elements moved 20 shifts by a mean 0.01 eV (0.7%). Like atoms' core levels in the perfect cells differ by up to 0.04 eV, and mostly by under 0.01, so a shift of under 0.1 eV means little. Searching 61 defects again, with three times the random moves, found a lower state at 7 of their 183 stable charges (4%).", "lines": [{"line": "Nb 3d", "atom": "Nb1", "which": "the defect's own Nb", "neighbours_in_r²SCAN": "6 O at 1.82 to 2.17 Å", "Bader_charge_in_r²SCAN_e": 2.82, "against": "the line of Nb_Sn(+1) in the same crystal", "note": "With the hole in the reference the lowest empty level lies only 0.15 eV in PBEsol above the highest filled one, at this k-point. So some charge may have fallen towards that hole, or another final state may lie close by, and this shift is less sure.", "shift_eV": {"r²SCAN": -2.18, "HSE06": -2.32, "PBEsol": -2.05}, "agreement_between_methods": "The three methods agree on the sign. They span 0.27 eV, or 12% of their mean size.", "parts_in_r²SCAN_eV": {"initial_state": -2.44, "screening": 0.26}, "alignment_and_images_included_in_r²SCAN_eV": -1.45, "reference_sites_in_r²SCAN": [{"neighbours": "6 O at 1.99 to 2.01 Å", "Bader_charge_e": 2.89}]}, {"line": "O 1s", "atom": "O3", "which": "the O whose bonds the defect changes most, or one of several such, which is on or near a site of its own, 1.8 Å from the nearest part of the defect", "neighbours_in_r²SCAN": "1 Nb at 1.82 Å and 1 Sn at 2.00 Å", "Bader_charge_in_r²SCAN_e": -1.11, "against": "the line of O in the perfect crystal", "shift_eV": {"r²SCAN": -1.46, "HSE06": -1.47, "PBEsol": -1.39}, "agreement_between_methods": "The three methods agree on the sign. They span 0.08 eV, or 6% of their mean size.", "parts_in_r²SCAN_eV": {"initial_state": -1.22, "screening": -0.24}, "alignment_and_images_included_in_r²SCAN_eV": -1.16, "reference_sites_in_r²SCAN": [{"neighbours": "3 Sn at 2.06 to 2.07 Å", "Bader_charge_e": -1.29}]}, {"line": "O 1s", "atom": "O10", "which": "of the O at and around the defect, the one with the largest initial-state shift, which is on or near a site of its own, 2.2 Å from the nearest part of the defect", "neighbours_in_r²SCAN": "2 Sn at 1.92 to 1.95 Å", "Bader_charge_in_r²SCAN_e": -1.25, "against": "the line of O in the perfect crystal", "shift_eV": {"r²SCAN": -2.59, "HSE06": -2.63, "PBEsol": -2.44}, "agreement_between_methods": "The three methods agree on the sign. They span 0.19 eV, or 7% of their mean size.", "parts_in_r²SCAN_eV": {"initial_state": -2.65, "screening": 0.06}, "alignment_and_images_included_in_r²SCAN_eV": -1.09, "reference_sites_in_r²SCAN": [{"neighbours": "3 Sn at 2.06 to 2.07 Å", "Bader_charge_e": -1.29}]}], "structure_in_r²SCAN": {"shape": "One Nb lies on a 6-fold site of Sn, with 6 O at 1.82 to 2.17 Å. A 6-fold site of Sn is empty, 3.03 Å from the Nb.", "largest_force_eV_per_Å": 0.03, "triplet_above_the_closed_shell_at_this_structure_and_k_point_eV": 2.32, "nearest_and_most_shifted_atoms": {"columns": "atom, x, y and z (Å from the defect's middle), Bader charge (e), and initial-state shift (eV; Nb 3d, O 1s and Sn 3d) from its own site in the perfect crystal, or for one of the defect's own atoms from its reference", "rows": ["Nb1 0.000 0.000 -1.517 +2.82 -2.44", "O2 0.984 -0.993 -0.358 -1.11 -1.22", "O3 -0.984 0.993 -0.359 -1.11 -1.22", "O4 1.451 1.436 -1.698 -1.28 -0.89", "O5 -1.450 -1.436 -1.698 -1.28 -0.90", "O6 -1.492 -1.489 1.480 -1.18 -2.27", "O7 1.493 1.489 1.480 -1.18 -2.27", "O8 0.908 -0.910 -3.260 -1.30 -1.05", "O9 -0.907 0.910 -3.260 -1.30 -1.05", "O10 -0.978 0.988 3.236 -1.25 -2.65", "O11 0.978 -0.988 3.237 -1.25 -2.65", "Sn12 0.000 0.000 4.607 +2.57 -1.65", "Sn13 0.000 0.000 -4.881 +2.56 -0.81", "Sn14 -2.323 -2.318 3.068 +2.54 -1.08", "Sn15 2.323 2.318 3.068 +2.54 -1.08", "O16 -1.472 3.340 1.500 -1.29 -0.87", "Sn17 -2.336 2.345 3.123 +2.55 -1.13"]}, "references": {"Nb_Sn(+1)": "One Nb lies on a 6-fold site of Sn, with 6 O at 1.99 to 2.01 Å."}, "primitive_cell_Å": ["0.0000 0.0000 3.2007", "4.7596 0.0000 0.0000", "0.0000 4.7596 0.0000"], "supercell_matrix": [[-2, 2, -1], [2, -1, -2], [-2, -2, 1]], "nearest_image_Å": 12.4}, "run_times": ["r²SCAN relaxation in VASP, with core levels and a triplet's single point, 2 runs (119 to 120 atoms): 447 to 1,074 s each on 16 vCPUs (AMD EPYC).", "r²SCAN relaxation of the perfect cell in VASP, with core levels (120 atoms): 275 s on 16 vCPUs (AMD EPYC).", "r²SCAN single point in VASP, and its Bader charges in critic2, 3 runs (119 to 120 atoms): 169 to 286 s each on 16 vCPUs (AMD EPYC).", "r²SCAN single points without a core hole and with each, in VASP, from a semilocal warm-up, 3 runs (119 to 120 atoms): 394 to 1,162 s each on 16 vCPUs (AMD EPYC, Intel Xeon).", "HSE06 single point without a core hole, in VASP, from a semilocal warm-up, 3 runs (119 to 120 atoms): 607 to 1,008 s each on 16 vCPUs (AMD EPYC).", "HSE06 single point with a core hole, in VASP, from a semilocal warm-up, 5 runs (119 to 120 atoms): 517 to 1,546 s each on 16 vCPUs (AMD EPYC).", "PBEsol single points without a core hole and with each, in VASP, from a semilocal warm-up, 3 runs (119 to 120 atoms): 259 to 590 s each on 16 vCPUs (AMD EPYC).", "PBEsol single point without a core hole, in VASP, from a semilocal warm-up (120 atoms): 95 s on 16 vCPUs (Intel Xeon)."]}